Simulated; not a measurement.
{"formula": "PbMnIrO6", "space_group": "P-31c", "property": "magnetic ground state among collinear orders", "method": {"name": "r²SCAN+U (U = 1.7 eV on Mn)", "program": "dft", "known_error": "On oxides and halides with a U in our tests, it told rightly whether a magnet has a net moment or is an antiferromagnet in 158 of 184, missed measured ordered moments by 0.3 μB on average, and gave an order to 10 of 11 that really have none. Its competing phases and elements may have used any of our builds. Put on one zero, their energies agreed within 0.13 meV per atom in nine of ten, but about one magnetic run in fifty ended in another state."}, "notes": ["The moments are spins alone, and a site's is that within a sphere whose radius is about 0.4 of its atom's shortest bond. That holds only a third to three quarters of a 4d or 5d ion's spin.", "The values with spin–orbit coupling rest on a further run, with no atom moved and the spins started along c. All the others leave it out.", "With spin–orbit coupling a gap in r²SCAN+U is usually too narrow, so it needn't be nearer the real one than the gap without.", "The magnetic orders were compared without spin–orbit coupling, which is strong on Ir, and can change which is lowest."], "caution": "Some of these results are doubtful; see the notes after them.", "values": {"magnetic_order": "antiferromagnetic", "kind_of_order_is_decided_in_this_method": true, "net_moment_μB_per_formula_unit": 0.0, "site_moments_μB": {"Mn": [2.61, -2.61], "Ir": [1.01, -1.01], "O": [0.18, -0.18]}, "with_spin_orbit": {"sizes_of_spin_moments_μB": {"Mn": 2.61, "Ir": 0.91, "O": 0.17}}, "without_it_on_the_same_k_points": {"sizes_of_spin_moments_μB": {"Mn": 2.61, "Ir": 1.01, "O": 0.18}}, "list_of_orders": [{"order": "the ground state's order (spins opposed in all of the Ir–Mn pairs at 2.95 Å and none at 5.21 Å)", "energy_meV_per_magnetic_atom": -130}, {"order": "Ir opposed to Mn (spins opposed in all of the Ir–Mn pairs at 2.95 Å and all at 5.21 Å)", "energy_meV_per_magnetic_atom": -98}, {"order": "spins opposed in 2/3 of the Ir–Mn pairs at 2.95 Å and all at 5.21 Å", "energy_meV_per_magnetic_atom": -94}, {"order": "spins opposed in 1/3 of the Ir–Mn pairs at 2.95 Å and none at 5.21 Å", "energy_meV_per_magnetic_atom": -52}, {"order": "parallel spins", "energy_meV_per_magnetic_atom": 0}]}, "structure": {"cell": {"a": 5.102, "c": 10.427}, "sites": [["Pb", "2b", 0, 0, 0], ["Mn", "2c", "1/3", "2/3", 0.25], ["Ir", "2d", "2/3", "1/3", 0.25], ["O", "12i", 0.0047, 0.3801, 0.1492]], "relaxed_in": "r²SCAN+U (U = 1.7 eV on Mn)", "starting_structure": "a calculated one from the Alexandria database"}, "ground_state": {"method": "r²SCAN+U", "program": "dft", "energy_above_hull_meV_per_atom": 31}, "notes_on_the_results": {"notes": ["By their coarse meshes of k-points, the list's energies can be several meV off.", "Spins are opposed in all of the Ir–Mn pairs at 2.95 Å. The spins form alternating (100) layers, 1.5 to 2.9 Å apart.", "This is the lowest state found from 30 collinear starts. The list's distances and energies, per Mn or Ir atom, are from rougher runs with fewer k-points, on one structure close to the final one. With the two compared states relaxed and with the full k-points, this state lies 98 meV per Mn or Ir atom below parallel spins. The list leaves out further states, from −4.2 up.", "The electrons with a U may settle in several states, and this is the lowest that a search found in this cell.", "The crystal has moments on Ir, which has no U, and in our tests on such compounds so narrow a gap in r²SCAN+U was typically a seventh of HSE06's."]}}